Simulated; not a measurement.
{"material": "amorphous SiO₂/largely crystalline HfO₂ with an oxide layer of 75% B and 25% Nb", "family": "dipole layers between amorphous silica and largely crystalline hafnia", "design": {"dopant": "Nb", "codopant": "B", "share": 75}, "added_cations_1e14_per_cm2": {"B": 5.44, "Nb": 1.81}, "method": "Learned potentials made this structure. NEP89 quenched the two films, and PET-MAD relaxed them, and then, with every mass set to 25 u, melted the middle of the stack at 5000 K, held it at 3200 K for 4.5 ps, cooled it to 1400 K in 9 ps and then to 100 K, and relaxed it. r²SCAN at 500 eV (PAW, Γ point, dipole correction) then relaxed it for up to 12 steps, towards 0.12 eV/Å. Atoms tagged 0 stayed where the potentials put them, and those tagged 2 moved as one body. The undoped stacks' and crystalline oxides' values were calculated beforehand in the DFT code, with the same PAW files. A threshold shift is the vacuum step of a blank, which is the same stack with a layer of HfO₂, less this stack's.", "check_against_measurements": "This method missed its check: for six elements, differences between mean shifts were 0.32 V off, where 0.25 was allowed and predicting no change gives 0.44. That supports a large change's direction, and not its size. The other quantities are unchecked. No measured shift was compared for B. No measured shift was compared for Nb.", "limits": "There is no silicon channel, gate metal or fixed charge, and the layer was put at the interface by hand. The potentials have no explicit long-range electrostatics. PET-MAD's energies favour large dipoles more than r²SCAN's do, so it probably exaggerates differences between layers. The slab's free faces can set its gap. The melt's height is fixed by an assumed volume for each oxide, which the added thickness mostly repeats.", "note": "This is one small glass. Its step scatters from glass to glass by 0.6 to 1.2 V, depending on the layer, so only the mean of many is a prediction. A state's shares are as the DFT code divides it among the atoms, and another division would give other shares.", "zero_of_the_shifts": "The blank only adds HfO₂ to HfO₂, which should shift nothing, yet its vacuum step lies 0.26 ± 0.05 V from that of the stack with no layer, for an unknown cause. So the zero of these shifts is unsure by about that much, and those from the blank were mostly more negative than the measured ones. This layer's mean shift is negative from the blank and positive from the stack with no layer, so the calculation doesn't show which way it moves a threshold.", "threshold_shift_of_all_cells_V": {"mean": -0.099, "standard_error": 0.079, "cells": 126, "mean_from_the_stack_with_no_layer": 0.168}, "r2SCAN": {"vacuum_step_hafnia_less_silica_eV": -0.945, "slab_gap_eV": 3.376, "highest_filled_state_shares": {"O": 0.95, "Si": 0.0, "Hf": 0.05, "B": 0.0, "Nb": 0.0}, "lowest_empty_state_shares": {"O": 0.31, "Si": 0.0, "Hf": 0.05, "B": 0.04, "Nb": 0.6}, "threshold_shift_V": -0.42, "largest_force_left_eV_per_angstrom": 0.101, "dopants": {"B": {"effective_coordination_number": 2.97, "oxygen_bond_angstrom": 1.374, "share_of_its_oxygens_on_Si": 0.29, "share_of_its_oxygens_on_Hf": 0.47}, "Nb": {"effective_coordination_number": 4.0, "oxygen_bond_angstrom": 1.866, "share_of_its_oxygens_on_Si": 0.22, "share_of_its_oxygens_on_Hf": 0.33}}, "Si_O_Si_bridges": 42, "oxygens_on_one_Si": 12, "O_O_bonds": 0}, "structure_from_the_learned_potentials": {"cell_angstrom": [10.5, 10.5, 29.0], "elements": "O O O O O Si Si O Si Si Si Si O O O O O O Si O O O Si O Si Si O Si Si O O O O O O Si O O O O Si O O O O Si Si Si O O O Si Si Si O O O O O O O Si O O O Si O O Si Si O O Hf O O O Hf Hf O O O O Hf O O Hf O O Hf O Hf O O O Hf O O O O O Hf Hf O O O O O O O Hf O O O O O O O Hf Hf Hf Hf O O O O O Hf O O Hf Hf O O Hf Hf O O Hf Hf O Hf Hf O O B O O O O B O O Nb Nb O O O O B O O B B B O O", "tags": "0001110111010010110000111011001110100011000101001010110000100111100011111221121121211121112222111222211222222112111211222111222222121121121112211111111111111111111111", "positions_angstrom": [[0.65, 7.372, 8.686], [7.923, 1.244, 8.915], [8.606, 9.774, 5.902], [0.398, 3.51, 12.96], [2.474, 10.438, 11.354], [7.741, 6.901, 10.068], [7.054, 9.508, 6.345], [6.367, 7.222, 10.917], [7.805, 2.85, 9.219], [5.436, 6.097, 11.666], [3.577, 5.791, 7.277], [1.428, 9.593, 15.181], [9.646, 9.429, 8.21], [1.666, 3.479, 5.35], [8.825, 8.059, 10.154], [0.365, 2.667, 7.448], [8.402, 4.164, 13.109], [4.02, 5.856, 10.952], [6.63, 6.561, 7.08], [2.725, 1.775, 6.972], [2.504, 6.864, 6.678], [7.392, 6.573, 8.525], [1.402, 2.921, 11.855], [0.629, 1.736, 11.024], [5.684, 0.663, 11.59], [6.426, 0.661, 8.652], [5.586, 0.297, 10.001], [7.932, 4.416, 11.601], [10.016, 9.482, 6.642], [9.395, 3.806, 5.577], [8.463, 3.198, 10.653], [8.518, 5.708, 10.84], [2.262, 10.484, 14.072], [0.58, 0.2, 6.458], [4.55, 0.249, 12.673], [1.262, 1.297, 7.461], [8.175, 3.65, 7.89], [7.003, 2.709, 5.651], [6.245, 3.281, 9.432], [4.066, 3.379, 10.163], [0.353, 3.848, 6.301], [1.536, 0.612, 8.89], [5.041, 6.431, 7.369], [2.651, 2.196, 12.623], [3.737, 4.37, 6.531], [0.712, 4.239, 16.27], [5.783, 1.675, 5.96], [3.136, 2.977, 5.966], [6.323, 4.734, 11.679], [4.432, 2.27, 5.233], [2.505, 8.941, 16.202], [7.929, 3.869, 6.304], [3.171, 4.73, 10.146], [1.212, 0.327, 10.438], [6.676, 9.743, 7.917], [6.801, 7.912, 6.175], [5.627, 1.62, 7.595], [6.175, 0.134, 5.518], [4.399, 6.653, 15.397], [0.434, 5.36, 6.918], [0.163, 8.031, 6.225], [10.175, 8.51, 9.401], [0.345, 9.47, 10.504], [5.705, 2.275, 11.533], [0.441, 5.389, 17.368], [0.928, 6.899, 7.131], [2.892, 5.455, 8.708], [7.207, 5.324, 6.193], [2.958, 0.592, 12.758], [9.609, 3.446, 13.913], [1.832, 4.194, 10.908], [9.946, 4.508, 15.176], [0.542, 2.449, 18.802], [1.576, 0.262, 21.754], [10.321, 8.367, 23.764], [6.902, 6.817, 20.089], [6.948, 8.269, 18.291], [3.324, 1.679, 22.238], [1.676, 7.859, 18.726], [10.303, 6.654, 20.135], [6.825, 0.309, 23.709], [7.041, 5.662, 15.661], [10.322, 6.927, 22.241], [5.308, 7.015, 18.125], [4.963, 3.271, 15.785], [8.71, 5.435, 19.602], [5.072, 8.042, 21.95], [3.362, 6.345, 20.148], [1.403, 9.629, 19.761], [3.028, 5.946, 17.646], [5.073, 9.515, 23.339], [8.584, 5.513, 21.755], [3.323, 0.309, 23.71], [8.57, 8.039, 21.953], [5.224, 5.626, 19.643], [5.5, 1.171, 17.974], [10.359, 4.207, 19.637], [6.819, 8.368, 23.767], [5.072, 2.793, 21.947], [6.824, 5.558, 23.71], [5.073, 4.264, 23.338], [1.453, 5.781, 19.293], [0.229, 10.426, 15.904], [10.326, 5.558, 23.714], [3.323, 5.56, 23.712], [3.324, 8.369, 23.765], [8.584, 0.262, 21.755], [1.575, 5.512, 21.755], [10.325, 0.307, 23.712], [9.074, 0.95, 16.237], [8.932, 8.319, 13.385], [8.573, 2.79, 21.952], [7.088, 2.328, 16.311], [10.126, 1.463, 20.249], [9.272, 2.043, 14.549], [1.572, 8.04, 21.954], [9.996, 9.319, 19.804], [3.427, 8.013, 17.698], [3.321, 6.93, 22.239], [6.82, 6.929, 22.241], [1.573, 9.514, 23.34], [3.754, 1.859, 19.962], [6.901, 4.311, 19.744], [8.855, 1.753, 18.174], [5.078, 0.266, 21.754], [10.325, 3.118, 23.762], [8.573, 9.513, 23.34], [6.821, 3.119, 23.763], [1.576, 2.79, 21.95], [1.575, 4.264, 23.339], [8.599, 0.164, 19.596], [3.325, 3.118, 23.764], [6.738, 9.489, 19.832], [3.88, 4.908, 16.204], [6.822, 1.68, 22.239], [1.49, 0.665, 18.608], [3.595, 9.366, 19.378], [8.576, 4.264, 23.339], [5.064, 0.161, 19.686], [6.885, 1.554, 20.06], [7.006, 2.795, 18.398], [10.324, 1.677, 22.238], [5.074, 5.515, 21.753], [2.323, 3.566, 19.069], [5.168, 7.094, 14.372], [0.379, 2.736, 16.795], [5.299, 9.438, 17.282], [6.991, 10.398, 12.21], [9.436, 7.179, 15.37], [5.35, 3.021, 10.42], [8.402, 6.868, 17.973], [4.661, 3.758, 18.67], [8.604, 5.733, 16.392], [7.36, 9.271, 13.693], [5.989, 8.211, 14.446], [5.069, 6.479, 13.167], [5.317, 0.864, 15.687], [2.146, 4.328, 15.537], [3.588, 3.032, 19.232], [8.154, 9.851, 17.662], [7.853, 10.301, 15.029], [9.888, 7.959, 14.382], [5.792, 2.203, 15.862], [5.371, 0.267, 16.908], [8.339, 4.326, 17.744], [0.647, 8.444, 14.288]]}, "structure_after_r2SCAN": {"cell_angstrom": [10.5, 10.5, 29.0], "elements": "O O O O O Si Si O Si Si Si Si O O O O O O Si O O O Si O Si Si O Si Si O O O O O O Si O O O O Si O O O O Si Si Si O O O Si Si Si O O O O O O O Si O O O Si O O Si Si O O Hf O O O Hf Hf O O O O Hf O O Hf O O Hf O Hf O O O Hf O O O O O Hf Hf O O O O O O O Hf O O O O O O O Hf Hf Hf Hf O O O O O Hf O O Hf Hf O O Hf Hf O O Hf Hf O Hf Hf O O B O O O O B O O Nb Nb O O O O B O O B B B O O", "tags": "0001110111010010110000111011001110100011000101001010110000100111100011111221121121211121112222111222211222222112111211222111222222121121121112211111111111111111111111", "positions_angstrom": [[0.65, 7.372, 8.686], [7.923, 1.244, 8.915], [8.606, 9.774, 5.902], [0.608, 3.634, 12.965], [2.523, 10.481, 11.382], [7.78, 6.914, 10.051], [7.054, 9.508, 6.345], [6.43, 7.234, 10.923], [7.827, 2.857, 9.228], [5.514, 6.118, 11.699], [3.577, 5.791, 7.277], [1.679, 9.915, 15.212], [9.646, 9.429, 8.21], [1.666, 3.479, 5.35], [8.848, 8.087, 10.157], [0.365, 2.667, 7.448], [8.605, 4.323, 13.084], [4.106, 5.845, 10.968], [6.63, 6.561, 7.08], [2.725, 1.775, 6.972], [2.504, 6.864, 6.678], [7.392, 6.573, 8.525], [1.502, 2.991, 11.808], [0.692, 1.773, 11.052], [5.781, 0.744, 11.575], [6.426, 0.661, 8.652], [5.61, 0.321, 10.01], [8.027, 4.457, 11.6], [10.016, 9.482, 6.642], [9.395, 3.806, 5.577], [8.486, 3.19, 10.669], [8.587, 5.704, 10.753], [2.447, 10.833, 14.104], [0.58, 0.2, 6.458], [4.662, 0.294, 12.639], [1.262, 1.297, 7.461], [8.175, 3.65, 7.89], [7.003, 2.709, 5.651], [6.28, 3.332, 9.414], [4.095, 3.407, 10.1], [0.353, 3.848, 6.301], [1.536, 0.612, 8.89], [5.041, 6.431, 7.369], [2.833, 2.321, 12.462], [3.737, 4.37, 6.531], [1.041, 4.712, 16.172], [5.783, 1.675, 5.96], [3.136, 2.977, 5.966], [6.426, 4.773, 11.747], [4.432, 2.27, 5.233], [2.8, 9.319, 16.204], [7.929, 3.869, 6.304], [3.222, 4.765, 10.137], [1.258, 0.354, 10.459], [6.676, 9.743, 7.917], [6.801, 7.912, 6.175], [5.627, 1.62, 7.595], [6.175, 0.134, 5.518], [4.725, 7.052, 15.423], [0.434, 5.36, 6.918], [0.163, 8.031, 6.225], [10.202, 8.531, 9.409], [0.392, 9.492, 10.502], [5.732, 2.348, 11.505], [0.713, 5.881, 17.24], [0.928, 6.899, 7.131], [2.892, 5.455, 8.708], [7.207, 5.324, 6.193], [3.097, 0.73, 12.708], [9.836, 3.701, 13.933], [1.856, 4.252, 10.834], [10.229, 4.864, 15.087], [0.879, 2.928, 18.727], [1.91, 0.786, 21.706], [10.654, 8.891, 23.716], [7.208, 7.314, 20.047], [7.245, 8.685, 18.288], [3.657, 2.202, 22.189], [1.996, 8.344, 18.707], [10.608, 7.154, 20.075], [7.158, 0.833, 23.66], [7.344, 5.99, 15.638], [10.655, 7.451, 22.192], [5.629, 7.414, 18.067], [5.233, 3.673, 15.702], [9.064, 5.906, 19.562], [5.405, 8.566, 21.902], [3.702, 6.843, 20.087], [1.757, 10.115, 19.738], [3.283, 6.405, 17.616], [5.406, 10.039, 23.291], [8.917, 6.037, 21.706], [3.656, 0.833, 23.662], [8.903, 8.563, 21.904], [5.563, 6.083, 19.609], [5.843, 1.572, 17.92], [10.721, 4.714, 19.564], [7.152, 8.892, 23.719], [5.406, 3.317, 21.899], [7.158, 6.082, 23.661], [5.406, 4.788, 23.289], [1.781, 6.278, 19.23], [0.465, 10.709, 15.942], [10.659, 6.082, 23.666], [3.656, 6.084, 23.664], [3.657, 8.893, 23.716], [8.917, 0.786, 21.706], [1.908, 6.036, 21.707], [10.658, 0.831, 23.664], [9.265, 1.16, 16.228], [9.312, 8.657, 13.233], [8.907, 3.314, 21.904], [7.354, 2.738, 16.255], [10.417, 2.003, 20.193], [9.508, 2.32, 14.608], [1.906, 8.564, 21.905], [10.35, 9.828, 19.806], [3.755, 8.439, 17.688], [3.655, 7.453, 22.191], [7.154, 7.453, 22.192], [1.907, 10.038, 23.291], [4.127, 2.38, 19.893], [7.217, 4.79, 19.652], [9.186, 2.144, 18.073], [5.411, 0.79, 21.706], [10.658, 3.641, 23.713], [8.907, 10.037, 23.291], [7.155, 3.643, 23.715], [1.909, 3.314, 21.902], [1.909, 4.787, 23.291], [8.935, 0.636, 19.577], [3.659, 3.642, 23.716], [7.064, 9.97, 19.799], [4.196, 5.308, 16.235], [7.156, 2.204, 22.19], [1.844, 1.159, 18.604], [3.941, 9.84, 19.352], [8.91, 4.788, 23.29], [5.404, 0.636, 19.658], [7.225, 2.05, 20.006], [7.355, 3.246, 18.313], [10.658, 2.201, 22.189], [5.408, 6.038, 21.705], [2.656, 4.048, 19.011], [5.409, 7.31, 14.288], [0.835, 3.223, 16.746], [5.631, 9.832, 17.214], [7.168, 10.605, 12.149], [9.636, 7.61, 15.303], [5.373, 3.063, 10.383], [8.683, 7.281, 17.923], [4.967, 4.25, 18.512], [8.916, 6.128, 16.35], [7.679, 9.488, 13.586], [6.307, 8.358, 14.157], [5.146, 6.548, 13.194], [5.597, 1.266, 15.639], [2.479, 4.85, 15.449], [3.919, 3.518, 19.136], [8.458, 10.235, 17.644], [8.066, 10.505, 14.98], [10.187, 8.318, 14.304], [6.058, 2.609, 15.805], [5.684, 0.668, 16.856], [8.72, 4.72, 17.704], [0.963, 8.757, 14.284]]}, "run_times": ["melt and quench of 2 cells with the learned potential PET-MAD, 64 runs (166 atoms): 2,622 to 7,358 s each on 4 vCPUs (AMD EPYC, Intel Xeon).", "r²SCAN relaxation, 128 runs (166 atoms): 108 to 1,376 s each on 16 vCPUs (AMD EPYC, Intel Xeon).", "HSE06 single point, 4 runs (166 atoms): 600 to 848 s each on 16 vCPUs (AMD EPYC, Intel Xeon)."]}